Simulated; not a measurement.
{"formula": "Hf4Cu2AsP", "space_group": "Pm", "property": "plasma frequency and Fermi velocity", "method": {"name": "r²SCAN", "program": "The DFT code and BoltzTraP2 26.3.1", "known_error": "In our tests on 28 metals, its plasma frequencies missed the measured ones by 13% in the median and were mostly too high, most of all in the magnets Fe and FeSn, at 1.7 and 2.6 times the measured."}, "notes": ["BoltzTraP2 interpolated the bands from 1121 irreducible k-points. The sums over the Fermi surface are at 300 K, without spin–orbit coupling. The plasma frequency is Drude's, unscreened. All electrons are taken to have one mean free path λ, which isn't calculated. Correlations that make electrons heavier are left out."], "structure": {"cell": {"a": 5.255, "b": 3.633, "c": 7.542, "beta": 110.27}, "sites": [["Hf", "1a", 0, 0, 0], ["Hf", "1a", 0.497, 0, 0.4892], ["Hf", "1b", 0.0513, 0.5, 0.635], ["Hf", "1b", 0.5592, 0.5, 0.1475], ["Cu", "1a", 0.9205, 0, 0.3537], ["Cu", "1b", 0.6491, 0.5, 0.7771], ["As", "1a", 0.4126, 0, 0.8584], ["P", "1b", 0.1407, 0.5, 0.2774]], "relaxed_in": "r²SCAN", "starting_structure": "a calculated one from the Open Quantum Materials Database"}, "values": {"plasma_frequency_eV": 3.94, "rms_fermi_velocity_1e5_m_per_s": 4.45, "resistivity_times_mean_free_path_1e-16_ohm_m2": 14.5, "lowest_plasma_frequency_eV": 2.47, "highest_plasma_frequency_eV": 5.51, "resistivity_times_mean_free_path_along_best_axis_1e-16_ohm_m2": 7.31, "resistivity_times_mean_free_path_along_worst_axis_1e-16_ohm_m2": 37.5}, "ground_state": {"method": "r²SCAN", "program": "dft", "energy_above_hull_meV_per_atom": 4, "magnetic_order": "none"}, "notes_on_the_results": {"notes": ["The plasma frequency is 5.51 eV along b, 3.20 at 6° from a and 2.47 at 6° from the normal to the ab plane, with a root mean square of 3.94. On their own k-mesh, these sums have 0.51 states per eV and atom at the Fermi level.", "The resistivity times λ is 7.31 × 10⁻¹⁶ Ω m² along b, 23.2 at 7° from a and 37.5 at 7° from the normal to the ab plane, with a harmonic mean of 14.5."]}, "run_times": {"this_property": ["r²SCAN single point with band energies, 5 runs (8 atoms, 324 k-points): from 17 s (bands at 162 k-points) to 46 s (bands at 1,121 k-points) on 16 vCPUs (AMD EPYC), summing to 2.4 min.", "BoltzTraP2, band interpolation and Boltzmann transport, 3 runs (8 atoms, 5 bands): from 4 s (162 irreducible k-points) to 6 s (1,121 irreducible k-points) on 4 vCPUs (AMD EPYC), summing to 14 s.", "Together these used 40 vCPU-minutes."]}}